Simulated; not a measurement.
{"material": "amorphous SiO₂/largely crystalline HfO₂ with an oxide layer of 50% Nb and 50% Tb", "family": "dipole layers between amorphous silica and largely crystalline hafnia", "design": {"dopant": "Nb", "codopant": "Tb", "share": 50}, "added_cations_1e14_per_cm2": {"Nb": 3.63, "Tb": 3.63}, "method": "Learned potentials made this structure. NEP89 quenched the two films, and PET-MAD relaxed them, and then, with every mass set to 25 u, melted the middle of the stack at 5000 K, held it at 3200 K for 4.5 ps, cooled it to 1400 K in 9 ps and then to 100 K, and relaxed it. r²SCAN in our DFT code at 500 eV (PAW, Γ point, dipole correction) then relaxed it for up to 12 steps, towards 0.12 eV/Å. Atoms tagged 0 stayed where the potentials put them, and those tagged 2 moved as one body. The undoped stacks' and crystalline oxides' values were calculated beforehand in our DFT code, with the same PAW files. A threshold shift is the vacuum step of a blank, which is the same stack with a layer of HfO₂, less this stack's. The learned potential is poor for open 4f shells, so it melted Y in place of Tb, and only the DFT relaxation tells the two apart. There Tb is trivalent, with its 4f electrons held in the core, so their levels are left out of the gap.", "check_against_measurements": "This method missed its check: for six elements, differences between mean shifts were 0.32 V off, where 0.25 was allowed and predicting no change gives 0.44. That supports a large change's direction, and not its size. The other quantities are unchecked. No measured shift was compared for Nb. No measured shift was compared for Tb.", "limits": "There is no silicon channel, gate metal or fixed charge, and the layer was put at the interface by hand. The potentials have no explicit long-range electrostatics. PET-MAD's energies favour large dipoles more than r²SCAN's do, so it probably exaggerates differences between layers. The slab's free faces can set its gap. The melt's height is fixed by an assumed volume for each oxide, which the added thickness mostly repeats.", "note": "This is one small glass. Its step scatters from glass to glass by 0.6 to 1.2 V, depending on the layer, so only the mean of many is a prediction. A state's shares are as our DFT code divides it among the atoms, and another division would give other shares.", "caution": "Some of these results are doubtful; see the notes after them.", "zero_of_the_shifts": "The blank only adds HfO₂ to HfO₂, which should shift nothing, yet its vacuum step lies 0.26 ± 0.05 V from that of the stack with no layer, for an unknown cause. So the zero of these shifts is unsure by about that much, and those from the blank were mostly more negative than the measured ones. This layer's mean shift is negative from the blank and positive from the stack with no layer, so the calculation doesn't show which way it moves a threshold.", "threshold_shift_of_all_cells_V": {"mean": -0.138, "standard_error": 0.072, "cells": 128, "mean_from_the_stack_with_no_layer": 0.127}, "r2SCAN": {"vacuum_step_hafnia_less_silica_eV": -1.234, "slab_gap_eV": 3.006, "highest_filled_state_shares": {"Si": 0.0, "O": 0.95, "Hf": 0.05, "Nb": 0.0, "Tb": 0.0}, "lowest_empty_state_shares": {"Si": 0.0, "O": 0.33, "Hf": 0.06, "Nb": 0.61, "Tb": 0.0}, "threshold_shift_V": -0.908, "largest_force_left_eV_per_angstrom": 0.074, "dopants": {"Nb": {"effective_coordination_number": 4.17, "oxygen_bond_angstrom": 1.888, "share_of_its_oxygens_on_Si": 0.28, "share_of_its_oxygens_on_Hf": 0.56}, "Tb": {"effective_coordination_number": 5.22, "oxygen_bond_angstrom": 2.264, "share_of_its_oxygens_on_Si": 0.43, "share_of_its_oxygens_on_Hf": 0.43}}, "Si_O_Si_bridges": 41, "oxygens_on_one_Si": 14, "O_O_bonds": 0}, "structure_from_the_learned_potentials": {"cell_angstrom": [10.5, 10.5, 30.0], "elements": "Si Si O O O Si O Si Si O O Si O O Si O O O O O O Si O O Si Si Si Si O O O Si O O O O Si O Si O O O O O Si O O O Si O O Si O Si O O Si O O O Si O Si O O O O O Si O Si O Hf O Hf O O O O O O O O O Hf Hf Hf Hf O O O O O O O Hf Hf Hf O O O O O Hf Hf O O O O Hf O Hf O O O Hf O Hf Hf O Hf O O Hf O O O O Hf Hf Hf O Hf O O O O O Hf O Hf O O O Nb O O O O Nb O Tb Tb O O O O Nb O O Tb O O O Nb O O Tb", "tags": "110100111011100001001011010000100110001000000011011111000101111100111011111111111121212121222112112221222221222212122122121212212121112121111222111111111111111111111111", "positions_angstrom": [[9.704, 5.519, 12.683], [5.775, 7.557, 9.762], [6.332, 1.3, 5.449], [0.371, 8.309, 13.743], [5.314, 8.679, 8.656], [4.929, 1.329, 6.303], [3.595, 0.493, 12.785], [7.78, 4.275, 10.773], [7.413, 1.513, 12.313], [9.841, 3.925, 7.176], [3.406, 5.263, 12.613], [4.638, 8.971, 15.524], [1.488, 3.476, 11.71], [1.359, 10.039, 5.696], [8.41, 9.022, 7.643], [3.289, 8.158, 5.876], [5.456, 6.79, 6.672], [6.538, 5.162, 11.249], [3.045, 9.826, 7.888], [9.927, 9.384, 7.214], [4.499, 6.685, 10.298], [8.284, 3.799, 7.638], [2.286, 1.341, 10.484], [8.419, 1.572, 13.605], [10.483, 0.13, 6.341], [9.255, 8.361, 13.382], [7.74, 1.018, 6.223], [6.879, 6.454, 7.367], [4.402, 2.863, 6.383], [0.426, 1.409, 7.211], [10.354, 1.591, 11.493], [3.821, 6.833, 6.655], [3.861, 0.31, 5.612], [3.622, 5.052, 18.57], [5.159, 9.283, 17.028], [8.003, 7.577, 7.038], [0.567, 2.962, 7.602], [3.082, 6.84, 8.133], [0.967, 2.309, 10.641], [7.867, 2.301, 7.21], [8.279, 9.181, 9.235], [9.19, 0.723, 5.47], [6.716, 6.516, 8.986], [3.444, 5.372, 6.028], [4.472, 10.071, 8.662], [1.948, 3.514, 7.028], [6.258, 3.998, 13.707], [4.315, 10.368, 10.244], [2.856, 9.693, 6.258], [0.788, 5.798, 12.556], [7.642, 2.82, 11.448], [3.448, 5.824, 9.334], [6.574, 8.252, 11.0], [4.747, 0.938, 13.877], [8.104, 3.951, 9.229], [0.556, 2.949, 9.22], [3.469, 4.04, 6.978], [8.475, 9.215, 14.474], [7.447, 10.14, 7.005], [0.374, 2.414, 18.714], [2.966, 3.006, 15.554], [1.079, 0.41, 13.917], [2.036, 5.016, 11.843], [9.151, 5.034, 11.263], [3.98, 4.497, 8.483], [5.157, 0.792, 7.836], [2.207, 5.486, 10.281], [7.443, 0.24, 11.304], [3.09, 0.18, 11.235], [7.414, 4.981, 6.942], [7.887, 9.277, 10.82], [9.071, 8.824, 11.82], [7.51, 6.518, 20.41], [2.486, 2.468, 20.737], [7.55, 1.38, 20.433], [1.864, 3.275, 14.46], [9.175, 2.58, 20.911], [5.821, 5.803, 17.419], [9.302, 7.735, 20.73], [2.252, 5.134, 20.614], [5.763, 5.374, 20.355], [7.956, 5.278, 18.717], [2.3, 9.484, 24.542], [7.307, 7.878, 18.7], [2.297, 2.8, 23.017], [2.32, 3.495, 19.026], [5.797, 8.049, 23.023], [0.584, 6.287, 20.533], [4.048, 6.646, 22.537], [5.742, 7.888, 20.797], [9.299, 9.48, 24.547], [7.547, 9.168, 22.73], [2.297, 1.424, 24.489], [0.708, 7.48, 18.816], [1.82, 10.193, 17.336], [4.05, 0.135, 24.114], [3.966, 6.079, 16.759], [9.329, 3.716, 19.326], [2.298, 6.674, 24.492], [0.548, 9.168, 22.727], [0.551, 6.647, 22.536], [5.822, 2.56, 20.905], [0.548, 3.918, 22.724], [5.798, 2.801, 23.017], [7.549, 0.134, 24.115], [2.295, 4.233, 24.544], [7.546, 6.648, 22.536], [9.415, 5.198, 16.518], [4.047, 1.397, 22.533], [7.548, 5.384, 24.116], [0.55, 1.396, 22.531], [9.298, 2.8, 23.017], [7.237, 5.834, 15.23], [5.799, 4.229, 24.546], [8.34, 10.16, 20.119], [4.047, 5.384, 24.118], [7.549, 1.396, 22.532], [7.713, 6.442, 17.08], [0.549, 5.384, 24.115], [9.298, 6.671, 24.49], [2.152, 9.039, 19.066], [4.048, 3.918, 22.729], [2.276, 7.758, 20.845], [9.298, 8.05, 23.021], [3.86, 7.608, 18.672], [4.051, 9.17, 22.726], [9.298, 1.42, 24.486], [9.392, 0.01, 17.49], [2.299, 8.05, 23.02], [5.497, 9.012, 19.032], [0.549, 0.135, 24.113], [0.551, 4.961, 18.672], [3.918, 6.331, 20.355], [4.121, 2.518, 18.778], [5.797, 9.478, 24.551], [5.93, 0.37, 19.566], [9.299, 4.231, 24.544], [3.676, 10.007, 19.827], [4.206, 1.374, 20.412], [9.342, 5.222, 20.721], [9.428, 9.033, 19.036], [5.799, 1.418, 24.484], [7.549, 3.918, 22.727], [5.795, 6.669, 24.492], [7.684, 4.065, 14.78], [5.922, 1.52, 12.977], [7.411, 2.747, 16.015], [5.421, 10.099, 14.594], [9.382, 4.278, 13.738], [1.863, 9.405, 13.573], [9.411, 7.674, 17.174], [8.262, 0.588, 15.581], [5.403, 5.79, 12.881], [2.192, 2.583, 16.979], [2.226, 9.356, 11.665], [8.891, 6.77, 13.304], [7.697, 2.644, 18.82], [0.28, 6.27, 17.222], [1.894, 6.483, 16.39], [3.081, 9.198, 15.017], [0.17, 2.376, 13.524], [10.241, 1.65, 15.768], [4.06, 1.856, 15.01], [3.875, 4.343, 15.884], [0.543, 1.06, 17.346], [4.789, 7.358, 15.26], [0.557, 10.015, 19.59], [5.833, 3.925, 18.698]]}, "structure_after_r2SCAN": {"cell_angstrom": [10.5, 10.5, 30.0], "elements": "Si Si O O O Si O Si Si O O Si O O Si O O O O O O Si O O Si Si Si Si O O O Si O O O O Si O Si O O O O O Si O O O Si O O Si O Si O O Si O O O Si O Si O O O O O Si O Si O Hf O Hf O O O O O O O O O Hf Hf Hf Hf O O O O O O O Hf Hf Hf O O O O O Hf Hf O O O O Hf O Hf O O O Hf O Hf Hf O Hf O O Hf O O O O Hf Hf Hf O Hf O O O O O Hf O Hf O O O Nb O O O O Nb O Tb Tb O O O O Nb O O Tb O O O Nb O O Tb", "tags": "110100111011100001001011010000100110001000000011011111000101111100111011111111111121212121222112112221222221222212122122121212212121112121111222111111111111111111111111", "positions_angstrom": [[9.69, 5.344, 12.684], [5.759, 7.544, 9.762], [6.332, 1.3, 5.449], [0.284, 8.13, 13.722], [5.314, 8.679, 8.656], [4.929, 1.329, 6.303], [3.438, 0.24, 12.717], [7.767, 4.24, 10.771], [7.274, 1.458, 12.244], [9.841, 3.925, 7.176], [3.396, 5.15, 12.638], [4.556, 8.611, 15.311], [1.526, 3.356, 11.68], [1.359, 10.039, 5.696], [8.41, 9.022, 7.643], [3.289, 8.158, 5.876], [5.456, 6.79, 6.672], [6.627, 5.207, 11.33], [3.045, 9.826, 7.888], [9.927, 9.384, 7.214], [4.492, 6.662, 10.287], [8.284, 3.799, 7.638], [2.135, 1.179, 10.44], [8.173, 1.631, 13.625], [10.483, 0.13, 6.341], [9.192, 8.187, 13.308], [7.74, 1.018, 6.223], [6.879, 6.454, 7.367], [4.402, 2.863, 6.383], [0.426, 1.409, 7.211], [10.235, 1.585, 11.449], [3.821, 6.833, 6.655], [3.861, 0.31, 5.612], [3.411, 4.645, 18.358], [5.104, 8.875, 16.809], [8.003, 7.577, 7.038], [0.567, 2.962, 7.602], [3.082, 6.84, 8.133], [0.906, 2.25, 10.621], [7.867, 2.301, 7.21], [8.279, 9.181, 9.235], [9.19, 0.723, 5.47], [6.716, 6.516, 8.986], [3.444, 5.372, 6.028], [4.472, 10.071, 8.662], [1.948, 3.514, 7.028], [6.083, 3.629, 13.591], [4.261, 10.333, 10.24], [2.856, 9.693, 6.258], [0.778, 5.631, 12.606], [7.458, 2.764, 11.369], [3.431, 5.816, 9.338], [6.547, 8.258, 10.99], [4.647, 0.616, 13.754], [8.104, 3.951, 9.229], [0.556, 2.949, 9.22], [3.469, 4.04, 6.978], [8.352, 9.071, 14.332], [7.447, 10.14, 7.005], [0.204, 1.946, 18.553], [2.902, 2.594, 15.48], [1.006, 0.198, 13.847], [2.041, 4.9, 11.85], [9.207, 4.858, 11.241], [3.98, 4.497, 8.483], [5.157, 0.792, 7.836], [2.207, 5.45, 10.305], [7.542, 0.184, 11.308], [2.95, 0.009, 11.148], [7.414, 4.981, 6.942], [7.894, 9.209, 10.805], [9.081, 8.664, 11.752], [7.3, 5.987, 20.148], [2.287, 1.976, 20.508], [7.334, 0.898, 20.187], [1.878, 2.978, 14.352], [8.958, 2.08, 20.659], [5.634, 5.452, 17.172], [9.118, 7.237, 20.477], [2.048, 4.645, 20.388], [5.57, 4.863, 20.025], [7.758, 4.799, 18.438], [2.092, 8.948, 24.292], [7.127, 7.399, 18.48], [2.089, 2.264, 22.767], [2.133, 3.044, 18.834], [5.589, 7.513, 22.772], [0.378, 5.797, 20.281], [3.84, 6.109, 22.286], [5.513, 7.37, 20.546], [9.091, 8.944, 24.297], [7.339, 8.631, 22.48], [2.089, 0.888, 24.239], [0.539, 6.999, 18.56], [1.658, 9.761, 17.133], [3.842, -0.402, 23.864], [3.766, 5.718, 16.591], [9.114, 3.227, 19.082], [2.09, 6.138, 24.242], [0.34, 8.631, 22.476], [0.343, 6.11, 22.285], [5.627, 2.042, 20.676], [0.34, 3.381, 22.474], [5.59, 2.265, 22.767], [7.341, -0.403, 23.865], [2.087, 3.696, 24.293], [7.338, 6.111, 22.286], [9.191, 4.778, 16.264], [3.839, 0.86, 22.283], [7.34, 4.848, 23.865], [0.342, 0.859, 22.281], [9.09, 2.264, 22.766], [7.064, 5.517, 14.935], [5.591, 3.692, 24.296], [8.06, 9.641, 19.847], [3.839, 4.848, 23.868], [7.341, 0.86, 22.282], [7.528, 6.035, 16.834], [0.341, 4.847, 23.864], [9.09, 6.135, 24.24], [1.959, 8.57, 18.846], [3.84, 3.382, 22.479], [2.081, 7.26, 20.588], [9.09, 7.514, 22.771], [3.674, 7.167, 18.377], [3.843, 8.634, 22.475], [9.09, 0.884, 24.235], [9.204, -0.421, 17.293], [2.091, 7.514, 22.77], [5.328, 8.553, 18.819], [0.341, -0.402, 23.863], [0.335, 4.492, 18.419], [3.739, 5.842, 20.104], [3.921, 2.083, 18.556], [5.589, 8.942, 24.301], [5.711, -0.07, 19.268], [9.091, 3.694, 24.294], [3.494, 9.512, 19.61], [4.012, 0.902, 20.163], [9.126, 4.728, 20.471], [9.222, 8.55, 18.813], [5.591, 0.882, 24.234], [7.341, 3.382, 22.477], [5.587, 6.133, 24.242], [7.54, 3.675, 14.611], [5.764, 1.24, 12.815], [7.114, 2.539, 15.988], [5.345, 9.75, 14.393], [9.314, 4.094, 13.686], [1.775, 9.196, 13.44], [9.232, 7.238, 16.954], [8.008, 0.344, 15.532], [5.424, 5.63, 13.038], [2.021, 2.118, 16.816], [2.086, 9.169, 11.515], [8.848, 6.598, 13.268], [7.51, 2.139, 18.568], [0.092, 5.808, 16.975], [1.703, 5.998, 16.134], [3.001, 8.885, 14.863], [0.084, 2.191, 13.513], [10.007, 1.342, 15.678], [4.007, 1.45, 14.974], [3.843, 3.875, 15.899], [0.365, 0.609, 17.188], [4.663, 7.0, 15.026], [0.354, 9.545, 19.354], [5.652, 3.444, 18.24]]}, "notes_on_the_results": {"known_limit": "Where our DFT code holds a lanthanide's 4f shell in the core, it uses pslibrary's PAW files with an added f projector. That projector was set by agreement with VASP, so a repeat in VASP isn't wholly independent. "}, "run_times": ["melt and quench of 2 cells with the learned potential PET-MAD, 64 runs (168 atoms): 2,110 to 5,756 s each on 4 vCPUs (AMD EPYC, Intel Xeon).", "r²SCAN relaxation in our DFT code, 128 runs (168 atoms): 141 to 1,227 s each on 16 vCPUs (AMD EPYC, Intel Xeon).", "HSE06 single point in our DFT code, 4 runs (168 atoms): 643 to 1,823 s each on 16 vCPUs (AMD EPYC, Intel Xeon)."]}